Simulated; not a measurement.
{"formula": "AgMgSe2", "space_group": "P4/mmm", "property": "electric field gradients and quadrupole couplings", "method": {"name": "r²SCAN", "program": "dft", "known_error": "In our tests on 74 crystals, 83 quadrupole couplings of various elements lay typically 10% from the measured ones, and within 25% four times in five, though small ones can be far off."}, "notes": ["The gradients are for atoms at rest. Vzz is the tensor's principal value of largest size. A coupling is the size of eQVzz/h, for the isotope's tabulated quadrupole moment Q (Stone, IAEA, INDC(NDS)-0833, 2021). A site's number counts its element's sites in the structure's order."], "caution": "Some of these results are doubtful; see the notes after them.", "structure": {"cell": {"a": 3.878, "c": 5.463}, "sites": [["Ag", "1a", 0, 0, 0], ["Mg", "1d", 0.5, 0.5, 0.5], ["Se", "1b", 0, 0, 0.5], ["Se", "1c", 0.5, 0.5, 0]], "relaxed_in": "r²SCAN", "starting_structure": "a calculated one from the Alexandria database"}, "values": {"sites": {"Ag": {"Vzz_1e21_V_per_m2": 0.52, "asymmetry": 0.0}, "Mg": {"Vzz_1e21_V_per_m2": -0.04}, "Se1": {"Vzz_1e21_V_per_m2": 21.2, "asymmetry": 0.0}, "Se2": {"Vzz_1e21_V_per_m2": -20.2, "asymmetry": 0.0}}}, "ground_state": {"method": "r²SCAN", "program": "dft", "energy_above_hull_meV_per_atom": 31, "magnetic_order": "none"}, "notes_on_the_results": {"notes": ["At Ag, Se1 and Se2, a coarser mesh of k-points may change the gradient by up to a quarter, or by 0.04 × 10²¹ V/m² where it is small.", "At Mg the asymmetry comes out as 0.00, with Vzz along c (towards a neighbouring Se), and 25Mg's coupling and highest NQR line as 0.176 and 0.053 MHz. Only Vzz is given as a value, and it shows only that the gradient is near zero, since in a metal so small a one may be mostly the k-mesh's noise."]}, "run_times": {"this_property": ["r²SCAN single point with electric field gradients (4 atoms, 12,348 k-points): 15 s on 16 vCPUs (AMD EPYC).", "r²SCAN single point with electric field gradients (4 atoms, 4,840 k-points): 27 s on 4 vCPUs (AMD EPYC).", "Together these used 5.8 vCPU-minutes."]}}